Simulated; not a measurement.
{"formula": "ZrTaP", "space_group": "Pnma", "property": "plasma frequency and Fermi velocity", "method": {"name": "r²SCAN", "program": "The DFT code and BoltzTraP2 26.3.1", "known_error": "In our tests on 28 metals, its plasma frequencies missed the measured ones by 13% in the median and were mostly too high, most of all in the magnets Fe and FeSn, at 1.7 and 2.6 times the measured."}, "notes": ["BoltzTraP2 interpolated the bands from 1197 irreducible k-points. The sums over the Fermi surface are at 300 K, without spin–orbit coupling. The plasma frequency is Drude's, unscreened. All electrons are taken to have one mean free path λ, which isn't calculated. Correlations that make electrons heavier are left out."], "structure": {"cell": {"a": 6.886, "b": 3.562, "c": 8.295}, "sites": [["Zr", "4c", 0.0324, 0.25, 0.1687], ["Ta", "4c", 0.1396, 0.25, 0.5597], ["P", "4c", 0.2634, 0.25, 0.8568]], "relaxed_in": "r²SCAN", "starting_structure": "a calculated one, made by putting other elements into a structure from the Materials Project or the Crystallography Open Database and relaxing it with the learned potential PET-OMat"}, "values": {"plasma_frequency_eV": 3.26, "rms_fermi_velocity_1e5_m_per_s": 3.87, "resistivity_times_mean_free_path_1e-16_ohm_m2": 19.5, "lowest_plasma_frequency_eV": 2.95, "highest_plasma_frequency_eV": 3.42, "resistivity_times_mean_free_path_along_best_axis_1e-16_ohm_m2": 17.2, "resistivity_times_mean_free_path_along_worst_axis_1e-16_ohm_m2": 23.2}, "ground_state": {"method": "r²SCAN", "program": "dft", "energy_above_hull_meV_per_atom": 0, "magnetic_order": "none"}, "notes_on_the_results": {"notes": ["The plasma frequency is 3.42 eV along a, 3.40 along c and 2.95 along b, with a root mean square of 3.26. On their own k-mesh, these sums have 0.46 states per eV and atom at the Fermi level.", "The resistivity times λ is 17.2 × 10⁻¹⁶ Ω m² along a, 19.0 along c and 23.2 along b, with a harmonic mean of 19.5."]}, "run_times": {"this_property": ["r²SCAN single point with band energies, 7 runs (12 atoms, 216 k-points): from 8 s (bands at 75 k-points) to 32 s (bands at 1,197 k-points) on 16 vCPUs (AMD EPYC), summing to 2.0 min.", "BoltzTraP2, band interpolation and Boltzmann transport, 4 runs (12 atoms, 6 bands): from 4 s (75 irreducible k-points) to 12 s (1,197 irreducible k-points) on 4 vCPUs (AMD EPYC), summing to 26 s.", "Together these used 33 vCPU-minutes."]}}